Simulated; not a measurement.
{"formula": "SmZn2Al2", "space_group": "I4/mmm", "property": "plasma frequency and Fermi velocity", "method": {"name": "r²SCAN", "program": "Our DFT code and BoltzTraP2 26.3.1", "known_error": "In our tests on 28 metals, its plasma frequencies missed the measured ones by 13% in the median and were mostly too high, most of all in the magnets Fe and FeSn, at 1.7 and 2.6 times the measured."}, "notes": ["BoltzTraP2 interpolated the bands from 525 irreducible k-points. The sums over the Fermi surface are at 300 K, without spin–orbit coupling. The plasma frequency is Drude's, unscreened. All electrons are taken to have one mean free path λ, which isn't calculated. Correlations that make electrons heavier are left out.", "The remaining notes are on the crystal's structure and ground state.", "Sm is calculated as trivalent, with its 4f electrons held in the core, so their moment and levels are left out. Its PAW file is pslibrary's, regenerated with an added f projector that was set by agreement with VASP."], "structure": {"cell": {"a": 4.134, "c": 10.87}, "sites": [["Sm", "2a", 0, 0, 0], ["Zn", "4e", 0, 0, 0.3897], ["Al", "4d", 0, 0.5, 0.25]], "relaxed_in": "r²SCAN", "starting_structure": "a calculated one from the Materials Project"}, "values": {"plasma_frequency_eV": 4.85, "rms_fermi_velocity_1e5_m_per_s": 7.9, "resistivity_times_mean_free_path_1e-16_ohm_m2": 17.9, "lowest_plasma_frequency_eV": 3.69, "highest_plasma_frequency_eV": 5.34, "resistivity_times_mean_free_path_along_best_axis_1e-16_ohm_m2": 15.9, "resistivity_times_mean_free_path_along_worst_axis_1e-16_ohm_m2": 23.7}, "ground_state": {"method": "r²SCAN", "program": "our DFT code", "energy_above_hull_meV_per_atom": 0, "magnetic_order_without_4f_moments": "none"}, "notes_on_the_results": {"notes": ["The plasma frequency is 5.34 eV in the ab plane and 3.69 along c, with a root mean square of 4.85.", "The resistivity times λ is 15.9 × 10⁻¹⁶ Ω m² in the ab plane and 23.7 along c, with a harmonic mean of 17.9."]}, "run_times": {"this_property": ["Our DFT code, r²SCAN single point with band energies, 4 runs (5 atoms, 512 k-points): from 10 s (bands at 89 k-points) to 14 s (bands at 210 k-points) on 4 vCPUs (AMD EPYC), summing to 46 s.", "Our DFT code, r²SCAN single point with band energies (5 atoms, 512 k-points, bands at 525 k-points): 7 s on 16 vCPUs (AMD EPYC).", "BoltzTraP2, band interpolation and Boltzmann transport, 3 runs (5 atoms): from 7 s (3 bands, 89 irreducible k-points) to 10 s (3 bands, 525 irreducible k-points) on 4 vCPUs (Intel Xeon), summing to 25 s.", "Together these used 6.6 vCPU-minutes."]}}